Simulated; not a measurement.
{"formula": "Cu2HgGeSe2S2", "space_group": "Fmm2", "property": "Seebeck coefficient against doping and temperature", "of": {"carriers": "electrons"}, "method": {"name": "Boltzmann equation at a constant relaxation time, on r²SCAN's bands with spin–orbit coupling", "program": "The DFT code and BoltzTraP2 26.3.1", "known_error": "In our tests on 18 doped crystals with gaps under 1 eV in r²SCAN, it missed 76 measured coefficients by 24 μV/K in the median, and nine in ten by under 100."}, "notes": ["BoltzTraP2 interpolated the bands from 332 k-points that symmetry leaves distinct, and misses further points near the edges by about 1 meV.", "The undoped values hang on the gap, and the coefficient above all on the assumption that electrons and holes have the same relaxation time.", "Each mass is that of one parabolic band with as many electrons and the same conductivity or Seebeck coefficient. Those are of the electrons alone, and count the undoped crystal's own among them.", "The values without an axis are for grains of all orientations side by side.", "While one sign of carrier conducts, the coefficient depends on how the relaxation time changes with energy, and not on its length. The second set of values has scattering in proportion to the density of states, which in doped crystals missed measurements by more, nearly always falling short, and sometimes had the wrong sign.", "Doping only moves the Fermi level in the static crystal's bands, which is crude at 10²¹ per cm³. Phonon drag and polarons are left out, and whether the crystal can be so doped or so heated isn't calculated.", "The remaining notes are on the crystal's structure and ground state.", "r²SCAN puts Cu's and Ag's filled d levels too high, so such a compound's gap is typically 0.6 to 1.1 eV too narrow, and can close."], "caution": "Some of these results are doubtful; see the notes after them.", "values": {"net_doping_per_cm3": [1e+18, 1e+19, 1e+20, 1e+21], "seebeck_coefficient_microvolt_per_K": {"300 K": [-191, -70, -51, null], "600 K": [-137, -135, -94, null], "900 K": [-105, -138, -133, null]}, "seebeck_coefficient_with_scattering_by_density_of_states_microvolt_per_K": {"300 K": [-133, -21, 13, null], "600 K": [-129, -57, 17, null], "900 K": [-91, -70, 4, null]}, "seebeck_coefficient_by_axis_microvolt_per_K": {"a": {"300 K": [-195, -73, -56, null], "600 K": [-124, -142, -103, null], "900 K": [-94, -138, -144, null]}, "b": {"300 K": [-193, -70, -53, null], "600 K": [-147, -137, -97, null], "900 K": [-116, -146, -136, null]}, "c": {"300 K": [-187, -67, -43, null], "600 K": [-140, -128, -82, null], "900 K": [-103, -129, -117, null]}}, "conductivity_over_relaxation_time_1e18_per_ohm_m_s": {"300 K": [0.26, 1.9, 11, null], "600 K": [0.67, 1.8, 10, null], "900 K": [2.0, 2.4, 9.8, null]}, "conductivity_over_relaxation_time_by_axis_1e18_per_ohm_m_s": {"a": {"300 K": [0.22, 1.7, 11, null], "600 K": [0.61, 1.6, 11, null], "900 K": [1.9, 2.4, 10, null]}, "b": {"300 K": [0.26, 1.9, 11, null], "600 K": [0.68, 1.8, 11, null], "900 K": [2.0, 2.5, 10, null]}, "c": {"300 K": [0.29, 2.0, 9.8, null], "600 K": [0.72, 1.9, 9.5, null], "900 K": [2.0, 2.5, 8.9, null]}}, "undoped_seebeck_coefficient_microvolt_per_K": {"300 K": -248, "600 K": -121, "900 K": -100}, "undoped_seebeck_coefficient_with_scattering_by_density_of_states_microvolt_per_K": {"300 K": -304, "600 K": -141, "900 K": -93}, "undoped_seebeck_coefficient_by_axis_microvolt_per_K": {"a": {"300 K": -212, "600 K": -101, "900 K": -88}, "b": {"300 K": -268, "600 K": -133, "900 K": -111}, "c": {"300 K": -258, "600 K": -126, "900 K": -99}}, "undoped_conductivity_over_relaxation_time_1e18_per_ohm_m_s": {"300 K": 0.036, "600 K": 0.6, "900 K": 1.9}, "undoped_conductivity_over_relaxation_time_by_axis_1e18_per_ohm_m_s": {"a": {"300 K": 0.031, "600 K": 0.55, "900 K": 1.9}, "b": {"300 K": 0.035, "600 K": 0.6, "900 K": 1.9}, "c": {"300 K": 0.041, "600 K": 0.64, "900 K": 1.9}}, "undoped_carriers_of_each_sign_per_cm3": {"300 K": 1.2e+17, "600 K": 2.7e+18, "900 K": 1.1e+19}, "fermi_level_above_the_conduction_band_bottom_eV": {"300 K": [0.02, 0.14, 0.4, null], "600 K": [0.03, 0.12, 0.37, null], "900 K": [0.08, 0.12, 0.34, null]}, "conductivity_mass_in_electron_masses": {"300 K": [0.11, 0.15, 0.27, null], "600 K": [0.14, 0.17, 0.27, null], "900 K": [0.2, 0.21, 0.29, null]}, "seebeck_mass_in_electron_masses": {"300 K": [0.091, 0.11, 0.37, null], "600 K": [0.11, 0.13, 0.36, null], "900 K": [0.18, 0.19, 0.38, null]}, "highest_power_factor_over_relaxation_time_1e10_W_per_m_K2_s": {"300 K": 3.4, "600 K": 12, "900 K": 23}, "doping_at_that_power_factor_per_cm3": {"300 K": 2e+20, "600 K": 2e+20, "900 K": 3e+20}, "seebeck_coefficient_at_that_power_factor_microvolt_per_K": {"300 K": -42, "600 K": -76, "900 K": -102}, "with_a_coefficient_of_at_least_100_microvolt_per_K": {"highest_power_factor_over_relaxation_time_1e10_W_per_m_K2_s": {"300 K": 1.0, "600 K": 5.7}, "doping_at_that_power_factor_per_cm3": {"300 K": 3e+18, "600 K": 5e+19}, "seebeck_coefficient_at_that_power_factor_microvolt_per_K": {"300 K": -128, "600 K": -100}}, "gap_of_these_bands_eV": 0.19}, "structure": {"cell": {"a": 7.966, "b": 8.006, "c": 10.794}, "sites": [["Cu", "8b", 0.25, 0.25, 0], ["Hg", "4a", 0, 0, 0.2334], ["Ge", "4a", 0, 0, 0.7306], ["Se", "8c", 0, 0.2288, 0.8725], ["S", "8d", 0.2246, 0, 0.6008]], "relaxed_in": "r²SCAN", "starting_structure": "a calculated one from the Open Quantum Materials Database"}, "ground_state": {"method": "r²SCAN", "program": "dft", "energy_above_hull_meV_per_atom": 23, "magnetic_order": "none"}, "notes_on_the_results": {"notes": ["The undoped crystal's own electrons and holes change the coefficient by 10 μV/K or more up to 10¹⁸ per cm³ at 600 K and up to 10¹⁹ at 900 K, and the second set's often at heavier doping and lower temperature too. Those values hang on the gap, and on giving electrons and holes the same relaxation time. r²SCAN usually makes a gap too narrow. HSE06 gives these bands a gap of 0.81 eV.", "The bands have a gap of 0.19 eV, against a gap of 0.22 eV without spin–orbit coupling.", "Within 0.3 eV of their bottom, the conduction bands have minima at Γ (one valley).", "A null Seebeck coefficient at one doping is where the Fermi level would lie over 0.5 eV beyond the gap, which wasn't calculated.", "The highest power factor is sought among the dopings of 10¹⁷ to 10²¹ per cm³ that give the coefficient the carriers' own sign, and leave the Fermi level within 0.5 eV of the gap. At 300, 600 and 900 K it is still rising at one of those limits. At 300 and 600 K its coefficient is under 100 μV/K in size, so the carriers' own conduction of heat would leave a poor thermoelectric."]}, "run_times": {"this_property": ["r²SCAN+SOC single point with band energies, 4 runs (8 atoms, 5×5×5 k-mesh): from 19 s (bands at 25 k-points) to 42 s (bands at 147 k-points) on 16 vCPUs (AMD EPYC), summing to 2.0 min.", "BoltzTraP2, band interpolation and Boltzmann transport (8 atoms, 12 bands, 332 irreducible k-points): 15 s on 4 vCPUs (Intel Xeon).", "BoltzTraP2, band interpolation and search for valleys (8 atoms, 12 bands, 332 irreducible k-points): 14 s on 4 vCPUs (Intel Xeon).", "Together these used 34 vCPU-minutes."]}}